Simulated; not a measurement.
{"series": "MoCp(CO)2(NO)* (Cp is cyclopentadienyl, C5H5), on the clean faces of conductors", "what_changes": "the face", "about": "These values are gathered from the members' own records, and the series may have further members that aren't given here. A pair of members is compared in the methods that have both. The methods disagree on it if two put it in opposite orders, each by more than any stated margin, and it's otherwise too close to tell if one is within that margin. Signs are counted likewise. A percentage is null where the mean size is within the margin. Agreement between methods doesn't show that they're right.", "quantities": [{"quantity": "the energy of MoCp(CO)2(NO)(g) → MoCp(CO)2(NO)*, in eV", "methods_and_checks": ["Plane-wave PAW DFT. rev-vdW-DF2 made the structures and vibrations, from starts that learned potentials proposed, and r²SCAN+rVV10, optB88-vdW and RPBE are single points on those structures. optB88-vdW is close kin to rev-vdW-DF2, so their agreement shows little, and RPBE has no dispersion, so it binds large fragments too weakly. A star marks what is adsorbed. Each fragment is alone in its cell on a clean face, where a film that grows is crowded and rough. Energies are electronic, with no zero-point energy unless they say so. Against 9 binding energies of H, O and small molecules on Ru, Rh and Ir, derived from measurements, the mean absolute error was 0.33 eV (29% of the mean size) in rev-vdW-DF2, 0.49 (43%) in r²SCAN+rVV10, 0.33 (29%) in optB88-vdW and 0.29 (25%) in RPBE. In rev-vdW-DF2, all of them were too strong. RPBE's error is mostly that of NH₃ and two alkanes, which it binds too weakly or not at all. In rev-vdW-DF2, 7 differences between them of over 0.2 eV (0.61 on average) were 25% off, and 100% had the right sign. So rev-vdW-DF2 missed our pass mark (0.2 eV and 25%, with differences under 50% off and 85% right in sign). Trends between faces are barely tested. No measured case had a halogen, a precursor or a large ligand, or was on Mo or a compound. In all 26 whole reactions that were checked against tabulated enthalpies (of metal halides, carbonyls and RuO₄), all four methods put the way from the gaseous precursor to the film too far uphill, by a mean 1.6 to 1.9 eV a molecule (47% to 57% of the mean size). Their spread doesn't show this error, and how it's shared among the steps is unknown."], "members": [{"member": "Mo(110)", "note": "In DFT 2 of its 4 starts didn't stay whole, and the lowest of those became MoCpN(CO)2* + O*, so this minimum may be a high and short-lived one, whose energy is no guide to how strongly the face binds it.", "rev-vdW-DF2": -6.14, "r²SCAN+rVV10": -6.77, "optB88-vdW": -5.96, "RPBE": -3.51}, {"member": "Mo(111)", "note": "It has a ring that lies on the slab, and holds its Mo by only one carbon, so it's well on the way to splitting.", "rev-vdW-DF2": -5.49, "r²SCAN+rVV10": -6.23, "optB88-vdW": -5.32, "RPBE": -2.65}, {"member": "Mo(321)", "rev-vdW-DF2": -6.31, "r²SCAN+rVV10": -7.08, "optB88-vdW": -6.07, "RPBE": -3.28}], "agreement": {"margin": 0.05, "all methods but RPBE": {"on_each_member's_sign": {"agree": 3, "disagree": 0}, "on_each_pair's_order": {"agree": 3, "disagree": 0}}, "all methods": {"on_each_member's_sign": {"agree": 3, "disagree": 0}, "on_each_pair's_order": {"agree": 2, "disagree": 1}}, "r²SCAN+rVV10 against rev-vdW-DF2": {"on_each_member's_sign": {"agree": 3, "disagree": 0}, "on_each_pair's_order": {"agree": 3, "disagree": 0}, "mean_difference": -0.713, "mean_absolute_difference_as_percent_of_the_mean_size": 11.9, "mean_absolute_difference_in_changes_between_members_as_percent_of_their_mean_size": 17.1}, "optB88-vdW against rev-vdW-DF2": {"on_each_member's_sign": {"agree": 3, "disagree": 0}, "on_each_pair's_order": {"agree": 3, "disagree": 0}, "mean_difference": 0.197, "mean_absolute_difference_as_percent_of_the_mean_size": 3.3, "mean_absolute_difference_in_changes_between_members_as_percent_of_their_mean_size": 8.5}, "RPBE against rev-vdW-DF2": {"on_each_member's_sign": {"agree": 3, "disagree": 0}, "on_each_pair's_order": {"agree": 2, "disagree": 1}, "mean_difference": 2.83, "mean_absolute_difference_as_percent_of_the_mean_size": 47.4, "mean_absolute_difference_in_changes_between_members_as_percent_of_their_mean_size": 48.8}}}]}